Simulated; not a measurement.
{"formula": "TiRhPtSn", "space_group": "I-4m2", "property": "electric field gradients and quadrupole couplings", "method": {"name": "r²SCAN", "program": "dft", "known_error": "These runs use the DFT code's usual PAW data, as the ground state did."}, "notes": ["The gradients are for atoms at rest. Vzz is the tensor's principal value of largest size. A coupling is the size of eQVzz/h, for the isotope's tabulated quadrupole moment Q (Stone, IAEA, INDC(NDS)-0833, 2021).", "Spin–orbit coupling is left out, which can move the gradients at and beside Pt and Sn. In our tests it moved some heavy elements' by next to nothing, and Bi's in Bi₂Se₃ by over half.", "We haven't compared a gradient at Pt with measurement, so the known error doesn't cover it.", "The gradients are those of the magnetic state, whose order, uneven filling of the orbitals or slight distortion can give a site a gradient or an asymmetry that the structure's symmetry forbids. Where it makes a site's atoms differ, the largest is given. An NQR line leaves out the hyperfine field of that order, which would split it."], "caution": "Some of these results are doubtful; see the notes after them.", "values": {"sites": {"Ti": {"Vzz_1e21_V_per_m2": 1.82, "asymmetry": 0.0, "isotope": "49Ti", "quadrupole_coupling_size_MHz": 10.9, "highest_NQR_line_MHz": 2.33}, "Rh": {"Vzz_1e21_V_per_m2": -1.31, "asymmetry": 0.0}, "Pt": {"Vzz_1e21_V_per_m2": 3.21, "asymmetry": 0.0, "Vzz_axis": "along c"}, "Sn": {"Vzz_1e21_V_per_m2": 8.5, "asymmetry": 0.0}}}, "structure": {"cell": {"a": 4.095, "c": 7.644}, "sites": [["Ti", "2a", 0, 0, 0], ["Rh", "2c", 0, 0.5, 0.25], ["Pt", "2d", 0, 0.5, 0.75], ["Sn", "2b", 0, 0, 0.5]], "relaxed_in": "r²SCAN", "starting_structure": "a calculated one from the Alexandria database"}, "ground_state": {"method": "r²SCAN", "program": "dft", "energy_above_hull_meV_per_atom": 108, "magnetic_order": "ferromagnetic"}, "notes_on_the_results": {"notes": ["By Löwdin's projections in the DFT code, Pt's d orbitals hold 9.02 electrons, and dxy + dx²−y² − (dxz + dyz)/2 − dz² is −0.02, with z along the axis of Vzz. These counts move charge from anions to cations, so they compare only between sites with like neighbours, and to about 0.03 electron. A positive imbalance makes Vzz more positive, but uneven p orbitals, which aren't counted, often outweigh it.", "The gradient at Pt is what is left of large parts that cancel.", "At Ti, Rh and Sn, a coarser mesh of k-points may change the gradient by up to a quarter, or by 0.04 × 10²¹ V/m² where it is small.", "The remaining notes are on the crystal's structure and ground state.", "DFT often gives a metal weak moments that the real one lacks, so this one's may not be real."]}, "run_times": {"this_property": ["r²SCAN single point with electric field gradients (4 atoms, 16,000 k-points, spin-polarised): 98 s on 16 vCPUs (Intel Xeon).", "r²SCAN single point with electric field gradients on a coarser k-mesh as a check (4 atoms, 6,400 k-points, spin-polarised): 2.4 min on 4 vCPUs (Intel Xeon).", "r²SCAN single point (4 atoms, 3,456 k-points, spin-polarised): 1.9 min on 4 vCPUs (AMD EPYC).", "Together these used 43 vCPU-minutes."]}}